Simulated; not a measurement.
{"step": "CH2CHC* → CHCHC* + H*", "face": "δ-Ni₂Si(100)", "about": "Part of a network of reactions for the thermal atomic layer deposition of Ni2Si on itself. The slab was cut from the crystal at rev-vdW-DF2's lattice (a = 5.016, b = 3.715, c = 7.040 Å), and is 6.9 Å thick, with its lowest 44% of atoms held and Ni outermost. In rev-vdW-DF2 it had the lowest surface energy, by only 1 to 3%, of 57 endings of 9 low-index faces that aren't polar, each in its smallest cell, at chemical potentials midway between those of the film's equilibria with its two neighbouring solids. In rev-vdW-DF2's tests of this slab with Cl, CO and an adatom, a finer k-mesh than the energies' moved an energy of adsorption by up to 0.007 eV (0.5%), a wider cell (where the site was the same) by 0.009 eV (0.7%), and more held layers by 0.07 eV (5.0%), where the percentages are of those energies' mean size. The film is taken to be this form of the crystal, though it may grow in another, or be amorphous.", "method": "Plane-wave PAW DFT in our DFT code. rev-vdW-DF2 made the structures and vibrations, from starts that learned potentials proposed, and r²SCAN+rVV10, optB88-vdW and RPBE are single points on those structures. optB88-vdW is close kin to rev-vdW-DF2, so their agreement shows little, and RPBE has no dispersion, so it binds large fragments too weakly. A star marks what is adsorbed. Each fragment is alone in its cell on a clean face, where a film that grows is crowded and rough. Energies are electronic, with no zero-point energy unless they say so. The slab is Ni48Si24, with its lowest 32 atoms held, in a cell of 1.05 nm² by 22.5 Å, with a dipole correction. Its k-mesh is 2×2 shifted for structures and 3×3 for energies, which are extrapolated from a Gaussian smearing of 0.2 eV. Each energy had a search for lower electronic states. rev-vdW-DF2's also tested for a magnet, and the other methods have spin only where it found one. Wavenumbers are with the slab held still, so by the reduced mass the stretch of a bond to one of its atoms is too low, by up to about half where that atom is much the lighter. Reactants and products are each at their lowest found, and apart, from runs that aren't among those timed here. Atoms count as bonded within 1.22 times the sum of their covalent radii plus 0.1 Å, and hollows of different stacking aren't told apart.", "search": "The learned potential PET-MAD began 18 scans and 40 guesses with the bonds half made, and refined the lowest, which it also tried at 24 other places. Another learned potential climbed from 32 copies of the lowest tops. DFT tried 4 of the lowest paths, and a lower one may exist. Moves between sites and conformers are taken to be faster than the step. One calculator jumped between all these structures, which is the likely cause of any warning on its trajectory's energy.", "known_errors": ["Against 15 barriers of small molecules on Ru, Rh, Ir and NiAl, derived from measurements (three are those of functionals that match molecular beams, one of them RPBE), the mean absolute error was 0.41 eV (46% of the mean size) in rev-vdW-DF2, 0.50 (55%) in r²SCAN+rVV10, 0.35 (39%) in optB88-vdW and 0.16 (18%) in RPBE. On average rev-vdW-DF2 put the 7 from the gas 0.56 eV (77%) too low, the 5 splittings on the surface 0.29 eV (31%) too low and the 3 recombinations 0.28 eV (22%) too high. In rev-vdW-DF2, 29 differences between them of over 0.2 eV (0.87 on average) were 58% off, and 86% had the right sign. So rev-vdW-DF2 missed our pass mark (0.2 eV and 25%, with differences under 50% off and 85% right in sign). RPBE met it. Trends between faces are barely tested. No measured case had a halogen, a precursor or a large ligand, or was on Mo or a silicide.", "A random 162 steps were searched again on PET-MAD alone, about three times as hard and from another seed. In rev-vdW-DF2 its top was over 0.1 eV lower (about 14% of a typical barrier) in 24, and that much higher in 11. Only 10 of the lower ones were converged saddles that lead to the products, and those were at most 0.5 eV lower.", "As a test of the program alone, VASP made r²SCAN+rVV10 single points on the same structures for 1099 steps of smaller fragments without spin. Its barriers differed from our DFT code's by a mean 0.004 eV (0.6% of their mean size), and by at most 0.03."], "outcome": "The top is a saddle that was converged on DFT's forces, with a negative curvature along its mode. DFT relaxations from its two sides gave the structures before and after it. Those could stop at 0.05 eV/Å, so either may be a shelf and no true minimum.", "top_above_the_reactants_eV": {"rev-vdW-DF2": 0.91, "r²SCAN+rVV10": 0.97, "optB88-vdW": 0.98, "RPBE": 1.0, "range": "0.09 eV, 9% of their mean size (0.07 eV without RPBE)"}, "reaction_energy_eV": {"rev-vdW-DF2": 0.07, "r²SCAN+rVV10": 0.02, "optB88-vdW": 0.14, "RPBE": 0.16, "range": "0.14 eV, of values near zero (0.12 eV without RPBE)", "signs": "too near zero to tell"}, "rates": {"about": "By transition-state theory, at kT/h over the highest in free energy of the top and the two sides, with no tunnelling, diffusion or count of equivalent paths. Where two fragments meet, a constant is per site, and is to be multiplied by both coverages. The adsorbate's atoms vibrate harmonically on a rigid slab, with imaginary modes and those under 50 cm⁻¹ raised to that, which understates the entropy of what is loosely bound.", "°C": [200, 300, 400], "forward": {"rev-vdW-DF2_zero_point_change_to_the_top_eV": -0.15, "rev-vdW-DF2_prefactor_over_the_top_at_300_°C_per_s": "3.8e+12", "log10_rate_constant_per_s": {"rev-vdW-DF2": [4.4, 5.9, 6.9], "r²SCAN+rVV10": [3.8, 5.4, 6.5], "optB88-vdW": [3.7, 5.3, 6.4], "RPBE": [3.5, 5.1, 6.3], "range": [0.9, 0.8, 0.6], "range_without_RPBE": [0.7, 0.6, 0.5]}}, "backward": {"rev-vdW-DF2_zero_point_change_to_the_top_eV": -0.02, "rev-vdW-DF2_prefactor_over_the_top_at_300_°C_per_s": "1.0e+13", "log10_rate_constant_per_s": {"rev-vdW-DF2": [4.2, 5.8, 6.9], "r²SCAN+rVV10": [3.1, 4.8, 6.1], "optB88-vdW": [4.3, 5.9, 7.0], "RPBE": [4.3, 5.8, 6.9], "range": [1.2, 1.1, 0.9], "range_without_RPBE": [1.2, 1.1, 0.9]}}}, "in_rev-vdW-DF2": {"apart": {"CH2CHC*": "C to 3 Ni and 1 Si; C to 1 Ni (×2)", "CHCHC*": "C to 3 Ni and 1 Si; C to 1 Ni; C to 1 Ni and 1 Si", "H*": "H to 2 Ni"}, "along_the_path": {"before": {"eV_against_the_top_on_the_structures_mesh": -0.89, "parting_C4–H6_Å": 1.09, "bonded": "C to 3 Ni and 1 Si; C to 1 Ni (×2)"}, "top": {"eV_against_the_top_on_the_structures_mesh": 0.0, "parting_C4–H6_Å": 1.84, "bonded": "C to 3 Ni and 1 Si; C to 1 Ni; C to 2 Ni; H to 1 Ni"}, "after": {"eV_against_the_top_on_the_structures_mesh": -0.16, "parting_C4–H6_Å": 2.47, "bonded": "C to 3 Ni and 1 Si; C to 1 Ni; C to 2 Ni; H to 1 Ni and 1 Si"}}, "at_the_top": {"bonds_to_the_slab_Å": {"C1–Ni(s)": [1.85, 2.24, 2.25], "C1–Si(s)": [1.88], "C2–Ni(s)": [2.08], "C4–Ni(s)": [1.95, 2.02], "H6–Ni(s)": [1.49]}, "own_bonds_Å": {"C1–C2": 1.44, "C2–H3": 1.1, "C2–C4": 1.41, "C4–H5": 1.09}, "bader_charge_e": -1.26, "bader_charges_e": {"C1": -0.97, "C2": -0.06, "H3": 0.05, "C4": -0.26, "H5": 0.05, "H6": -0.07}, "work_function_eV": {"clean": 4.95, "with_it": 4.65}, "d_band_centre_of_the_bonded_atoms_when_clean_eV": -1.55, "largest_move_of_a_slab_atom_Å": 0.5, "wavenumbers_cm-1": "685i 206 256 322 412 432 450 502 707 815 916 1043 1143 1221 1314 1874 3016 3046", "structure_Å": "C1 0.00 0.00 0.52; C2 -0.51 0.76 1.62; H3 -0.79 0.27 2.56; C4 -0.70 2.15 1.44; H5 -1.09 2.75 2.27; H6 0.70 3.27 1.03; Ni(s) -1.12 -0.88 -1.23; Si(s) 0.49 0.90 -1.06; Ni(s) -1.85 1.18 0.09; Ni(s) 0.88 -1.55 0.05; Ni(s) -0.11 3.03 -0.20"}}, "run_times": ["a search for a fragment's poses with the learned potential PET-MAD (78 atoms): 566 s on 16 vCPUs (AMD EPYC).", "a search for a step's saddles with the learned potential PET-MAD (78 atoms): 974 s on 16 vCPUs (AMD EPYC).", "rev-vdW-DF2 search for a saddle and its ends in our DFT code, with the learned potential PET-MAD choosing the steps, 2 runs (78 atoms): 278 to 426 s each on 16 vCPUs (AMD EPYC).", "rev-vdW-DF2 relaxation of a slab in our DFT code (72 atoms): 23 s on 16 vCPUs (AMD EPYC).", "rev-vdW-DF2 single point on a slab in our DFT code, with a search for lower electronic states, 3 runs (72 to 78 atoms): 21 to 232 s each on 16 vCPUs (AMD EPYC).", "r²SCAN+rVV10 single point on a slab in our DFT code, with a search for lower electronic states, 2 runs (72 to 78 atoms): 89 to 202 s each on 16 vCPUs (AMD EPYC).", "optB88-vdW single point on a slab in our DFT code, with a search for lower electronic states, 2 runs (72 to 78 atoms): 32 to 34 s each on 16 vCPUs (AMD EPYC).", "RPBE single point on a slab in our DFT code, with a search for lower electronic states, 2 runs (72 to 78 atoms): 26 to 31 s each on 16 vCPUs (AMD EPYC).", "searches for saddles and their ends with a learned potential, and not DFT (78 atoms): 16 s on one shared H100.", "rev-vdW-DF2 force constants of an adsorbate by finite differences in our DFT code (78 atoms): 396 s on 16 vCPUs (AMD EPYC)."]}